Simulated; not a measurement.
{"material": "TiAl(101) on Sn-ended Ti₂SnC(0001) (211 MAX structure)", "family": "metal films on conducting carbides and nitrides", "design": {"metal": "TiAl(101)", "substrate": "Ti2SnC(0001):Sn"}, "interface": "TiAl(101) on Sn-ended Ti₂SnC(0001) (211 MAX structure)", "metal_structure": "L1₀", "model": "A clean film on a clean face, at 0 K. It is strained to a common cell with at least six of its atoms to a layer, and never to a smaller one or a multiple of that, even where the two lattices match, so it usually meets the face at many different sites. The work of adhesion is the work to part them, or twice the metal's surface energy if that is less. The contact angle follows from it by the Young–Dupré equation.", "method": "r²SCAN+rVV10 with PAW at 450 eV, in the DFT code. The learned potential PET-MAD searched for the face's reconstruction and the film's placing, and DFT relaxed the lowest that it found, with the ceramic's lower half held and the film's outer layers rigid. There is no dipole correction. Each material's crystal and surface energy, and an insulator's band edges, were calculated once beforehand, and aren't among this design's timed runs.", "check_against_measurements": {"summary": "The work of adhesion was compared with published wetting, mostly read at second hand (Samsonov 1980, Xiao 1996, Nicholas 1998, Frage 2002, and others). Nearly all is of liquid drops, whose works were divided by 0.78, the median ratio of the liquids' measured tensions to the calculated surface energies. Only six pairs on these crystals were scored, too few for a verdict. Changes between Ag, Cu, Co and Ni on TiN were 0.89 J/m² off, against 1.68 for predicting none. The one change of substrate was 2.7 J/m² off, against a single doubtful angle for Co on ZrN, so the least change is supported only for a change of metal. On TiN and TiC, Ag, Cu, Co and Sn came out 0.5 to 1.2 J/m² too high. Pairs that reacted in the laboratory or were disputed were left out, though some are allowed here, such as Co on TiC. The angle was not scored, and the height is unchecked. Those six are all on the rock salt structure. Two that were found later, Cu on Mo₂C and Ag on Ti₂SnC, were missed by 0.1 and 0.2 J/m². The second was calculated to wet fully, so its value is just twice silver's surface energy. The other structures are unchecked, as are films of Sb, Bi and compounds.", "properties": {"work of adhesion": {"bar": "missed, with an error in a change of 1.30 J/m² where at most 0.45 was allowed, on 4 independent changes where 8 were needed", "least_change_taken_as_resolved": "1.5 J/m²"}}}, "warnings": ["This face's ending names its highest atoms, or an ionic crystal's highest cation, which needn't make up its whole outer plane.", "The film is perfectly ordered, and none of its elements is let gather at a face. Its contact angle is only formal."], "work_of_adhesion_J_per_m2": 2.74, "work_to_part_J_per_m2": 2.74, "work_to_part_before_sides_relax_J_per_m2": 3.02, "work_to_part_by_PET_MAD_J_per_m2": 2.37, "given_back_as_sides_relax_J_per_m2": {"film": 0.12, "ceramic": 0.16}, "contact_angle_degrees": 70, "metal_surface_energy_J_per_m2": 2.05, "ceramic_surface_energy_mean_of_both_faces_J_per_m2": 2.21, "first_layer_above_highest_ceramic_atom_angstrom": 2.51, "first_layer_to_nearest_ceramic_atom": {"Al–Ti": {"least_angstrom": 5.02, "mean_angstrom": 5.13, "film_atoms": 5, "film_atoms_near_the_least": 5, "near_means_within_angstrom": 0.35}, "Al–C": {"least_angstrom": 6.07, "mean_angstrom": 6.17, "film_atoms": 5, "film_atoms_near_the_least": 5, "near_means_within_angstrom": 0.35}, "Al–Sn": {"least_angstrom": 2.69, "mean_angstrom": 2.8, "film_atoms": 5, "film_atoms_near_the_least": 5, "near_means_within_angstrom": 0.35}, "Ti–Ti": {"least_angstrom": 4.76, "mean_angstrom": 4.86, "film_atoms": 5, "film_atoms_near_the_least": 5, "near_means_within_angstrom": 0.35}, "Ti–C": {"least_angstrom": 5.95, "mean_angstrom": 6.0, "film_atoms": 5, "film_atoms_near_the_least": 5, "near_means_within_angstrom": 0.35}, "Ti–Sn": {"least_angstrom": 2.81, "mean_angstrom": 2.86, "film_atoms": 5, "film_atoms_near_the_least": 5, "near_means_within_angstrom": 0.35}}, "in_the_top_angstrom_of_a_cell_of_the_bare_face": "1 Sn", "area_angstrom2": 69.0, "film_principal_strains": [0.0619, -0.061], "angle_as_laid_between_film_shortest_in_plane_bond_and_face_shortest_repeat_degrees": 23.4, "k_mesh": [5, 2, 1], "crystals": ["Ti₂SnC is indexed in P63/mmc, with a = 3.156 Å, c = 13.692 Å, as DFT relaxed it. It started from the Materials Project's entry mp-3871, which PET-MAD relaxed first.", "TiAl is indexed in P4/mmm, with a = 2.806 Å, c = 4.057 Å, as DFT relaxed it. It started from the Materials Project's entry mp-1953, which PET-MAD relaxed first."], "structure_relaxed_by_PET_MAD": {"cell_angstrom": [[0.0, 5.467, 0.0], [-12.624, 0.0, 0.0], [0.0, 0.0, 31.878]], "elements": ["Ti", "Ti", "Ti", "Ti", "Ti", "Ti", "Ti", "Ti", "C", "C", "C", "C", "C", "C", "C", "C", "Ti", "Ti", "Ti", "Ti", "Ti", "Ti", "Ti", "Ti", "Sn", "Sn", "Sn", "Sn", "Sn", "Sn", "Sn", "Sn", "Ti", "Ti", "Ti", "Ti", "Ti", "Ti", "Ti", "Ti", "C", "C", "C", "C", "C", "C", "C", "C", "Ti", "Ti", "Ti", "Ti", "Ti", "Ti", "Ti", "Ti", "Sn", "Sn", "Sn", "Sn", "Sn", "Sn", "Sn", "Sn", "Ti", "Ti", "Ti", "Ti", "Ti", "Al", "Al", "Al", "Al", "Al", "Ti", "Ti", "Ti", "Ti", "Ti", "Al", "Al", "Al", "Al", "Al", "Ti", "Ti", "Ti", "Ti", "Ti", "Al", "Al", "Al", "Al", "Al", "Ti", "Ti", "Ti", "Ti", "Ti", "Al", "Al", "Al", "Al", "Al"], "positions_angstrom": [[-9.468, 1.822, 5.5], [-11.046, 4.556, 5.5], [-6.312, 1.822, 5.5], [-7.89, 4.556, 5.5], [-3.156, 1.822, 5.5], [-4.734, 4.556, 5.5], [-12.624, 1.822, 5.5], [-1.578, 4.556, 5.5], [-9.468, 0.0, 6.545], [-11.046, 2.733, 6.545], [-6.312, 0.0, 6.545], [-7.89, 2.733, 6.545], [-3.156, 0.0, 6.545], [-4.734, 2.733, 6.545], [-12.624, 0.0, 6.545], [-1.578, 2.733, 6.545], [-7.89, 0.912, 7.696], [-9.468, 3.645, 7.696], [-4.734, 0.912, 7.696], [-6.312, 3.645, 7.696], [-1.578, 0.912, 7.696], [-3.156, 3.645, 7.696], [-11.046, 0.912, 7.696], [-12.624, 3.645, 7.696], [-9.468, 1.822, 10.012], [-11.046, 4.556, 10.012], [-6.312, 1.822, 10.012], [-7.89, 4.556, 10.012], [-3.156, 1.822, 10.012], [-4.734, 4.556, 10.012], [0.0, 1.822, 10.012], [-1.578, 4.556, 10.012], [-7.894, 0.907, 12.344], [-9.468, 3.645, 12.348], [-4.732, 0.903, 12.342], [-6.309, 3.64, 12.343], [-1.574, 0.924, 12.351], [-3.151, 3.654, 12.35], [-11.042, 0.917, 12.352], [-0.002, 3.648, 12.35], [-9.461, 0.005, 13.47], [-11.046, 2.733, 13.475], [-6.31, -0.016, 13.463], [-7.889, 2.726, 13.465], [-3.156, 0.006, 13.476], [-4.734, 2.733, 13.453], [0.002, 0.009, 13.465], [-1.572, 2.746, 13.48], [-9.461, 1.834, 14.608], [-11.05, 4.557, 14.565], [-6.31, 1.798, 14.554], [-7.89, 4.543, 14.578], [-3.173, 1.837, 14.566], [-4.73, 4.546, 14.612], [0.007, 1.824, 14.604], [-1.574, 4.581, 14.589], [-7.846, 0.888, 16.894], [-9.472, 3.713, 16.977], [-4.727, 0.872, 16.936], [-6.262, 3.519, 16.944], [-1.619, 1.082, 16.984], [-3.087, 3.702, 16.938], [-10.974, 0.856, 16.962], [-12.57, 3.678, 16.892], [-6.25, 6.745, 19.351], [-3.652, 7.669, 19.36], [-8.783, 5.543, 19.426], [-11.271, 4.449, 19.372], [-13.792, 8.777, 19.407], [-3.752, 4.96, 19.535], [-13.83, 6.038, 19.594], [-6.302, 3.997, 19.586], [-8.802, 8.266, 19.559], [-11.344, 7.198, 19.558], [-4.649, 3.546, 21.748], [-14.769, 4.651, 21.761], [-7.189, 7.976, 21.756], [-9.714, 6.86, 21.765], [-12.223, 5.755, 21.762], [-4.672, 6.307, 21.722], [-14.762, 7.404, 21.746], [-7.199, 5.269, 21.764], [-9.716, 4.141, 21.745], [-12.24, 8.515, 21.76], [-5.568, 4.953, 24.07], [-15.668, 6.046, 24.07], [-8.093, 3.859, 24.07], [-10.618, 8.233, 24.07], [-13.143, 7.139, 24.07], [-5.568, 7.686, 24.07], [-15.668, 8.779, 24.07], [-8.093, 6.593, 24.07], [-10.618, 5.499, 24.07], [-13.143, 4.406, 24.07], [-6.385, 6.368, 26.378], [-3.86, 7.461, 26.378], [-8.91, 5.275, 26.378], [-11.435, 4.181, 26.378], [-13.96, 8.554, 26.378], [-3.86, 4.728, 26.378], [-13.96, 5.821, 26.378], [-6.385, 3.635, 26.378], [-8.91, 8.008, 26.378], [-11.435, 6.914, 26.378]]}, "structure_relaxed_by_DFT": {"cell_angstrom": [[0.0, 5.467, 0.0], [-12.624, 0.0, 0.0], [0.0, 0.0, 31.878]], "elements": ["Ti", "Ti", "Ti", "Ti", "Ti", "Ti", "Ti", "Ti", "C", "C", "C", "C", "C", "C", "C", "C", "Ti", "Ti", "Ti", "Ti", "Ti", "Ti", "Ti", "Ti", "Sn", "Sn", "Sn", "Sn", "Sn", "Sn", "Sn", "Sn", "Ti", "Ti", "Ti", "Ti", "Ti", "Ti", "Ti", "Ti", "C", "C", "C", "C", "C", "C", "C", "C", "Ti", "Ti", "Ti", "Ti", "Ti", "Ti", "Ti", "Ti", "Sn", "Sn", "Sn", "Sn", "Sn", "Sn", "Sn", "Sn", "Ti", "Ti", "Ti", "Ti", "Ti", "Al", "Al", "Al", "Al", "Al", "Ti", "Ti", "Ti", "Ti", "Ti", "Al", "Al", "Al", "Al", "Al", "Ti", "Ti", "Ti", "Ti", "Ti", "Al", "Al", "Al", "Al", "Al", "Ti", "Ti", "Ti", "Ti", "Ti", "Al", "Al", "Al", "Al", "Al"], "positions_angstrom": [[-9.468, 1.822, 5.5], [-11.046, 4.556, 5.5], [-6.312, 1.822, 5.5], [-7.89, 4.556, 5.5], [-3.156, 1.822, 5.5], [-4.734, 4.556, 5.5], [-12.624, 1.822, 5.5], [-1.578, 4.556, 5.5], [-9.468, 0.0, 6.545], [-11.046, 2.733, 6.545], [-6.312, 0.0, 6.545], [-7.89, 2.733, 6.545], [-3.156, 0.0, 6.545], [-4.734, 2.733, 6.545], [-12.624, 0.0, 6.545], [-1.578, 2.733, 6.545], [-7.89, 0.912, 7.696], [-9.468, 3.645, 7.696], [-4.734, 0.912, 7.696], [-6.312, 3.645, 7.696], [-1.578, 0.912, 7.696], [-3.156, 3.645, 7.696], [-11.046, 0.912, 7.696], [-12.624, 3.645, 7.696], [-9.468, 1.822, 10.012], [-11.046, 4.556, 10.012], [-6.312, 1.822, 10.012], [-7.89, 4.556, 10.012], [-3.156, 1.822, 10.012], [-4.734, 4.556, 10.012], [0.0, 1.822, 10.012], [-1.578, 4.556, 10.012], [-7.889, 0.916, 12.32], [-9.462, 3.646, 12.32], [-4.728, 0.907, 12.318], [-6.304, 3.649, 12.327], [-1.57, 0.921, 12.326], [-3.15, 3.656, 12.322], [-11.039, 0.92, 12.326], [0.002, 3.648, 12.325], [-9.459, 0.009, 13.44], [-11.04, 2.736, 13.448], [-6.305, -0.004, 13.444], [-7.886, 2.735, 13.444], [-3.151, 0.009, 13.451], [-4.727, 2.737, 13.428], [0.007, 0.008, 13.441], [-1.572, 2.743, 13.449], [-9.457, 1.837, 14.565], [-11.042, 4.558, 14.533], [-6.304, 1.81, 14.528], [-7.89, 4.556, 14.546], [-3.169, 1.837, 14.538], [-4.719, 4.554, 14.571], [0.012, 1.824, 14.566], [-1.568, 4.57, 14.552], [-7.84, 0.949, 16.839], [-9.435, 3.749, 16.903], [-4.699, 0.914, 16.868], [-6.241, 3.589, 16.876], [-1.583, 1.064, 16.899], [-3.078, 3.698, 16.868], [-10.967, 0.886, 16.882], [-12.559, 3.684, 16.834], [-6.228, 6.77, 19.274], [-3.645, 7.689, 19.298], [-8.739, 5.567, 19.377], [-11.249, 4.487, 19.283], [-13.774, 8.82, 19.349], [-3.743, 4.967, 19.473], [-13.823, 6.071, 19.536], [-6.289, 4.016, 19.536], [-8.795, 8.288, 19.509], [-11.333, 7.225, 19.5], [-4.639, 3.543, 21.698], [-14.771, 4.675, 21.697], [-7.19, 7.983, 21.689], [-9.713, 6.873, 21.71], [-12.228, 5.772, 21.702], [-4.668, 6.302, 21.649], [-14.764, 7.418, 21.679], [-7.197, 5.267, 21.706], [-9.72, 4.15, 21.674], [-12.236, 8.522, 21.693], [-5.592, 4.928, 23.997], [-15.692, 6.021, 23.997], [-8.117, 3.834, 23.997], [-10.642, 8.208, 23.997], [-13.167, 7.114, 23.997], [-5.592, 7.661, 23.997], [-15.692, 8.754, 23.997], [-8.117, 6.568, 23.997], [-10.642, 5.474, 23.997], [-13.167, 4.381, 23.997], [-6.409, 6.343, 26.304], [-3.884, 7.436, 26.304], [-8.934, 5.25, 26.304], [-11.459, 4.156, 26.304], [-13.984, 8.53, 26.304], [-3.884, 4.703, 26.304], [-13.984, 5.796, 26.304], [-6.409, 3.61, 26.304], [-8.934, 7.983, 26.304], [-11.459, 6.89, 26.304]]}, "run_times": ["search of a film's placings with PET-MAD (104 atoms): 46 s on 16 vCPUs (AMD EPYC).", "r²SCAN+rVV10 relaxation of a slab, 5 runs (40 to 104 atoms): 40 to 316 s each on 16 vCPUs (AMD EPYC, Intel Xeon)."]}